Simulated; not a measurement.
{"formula": "Li3Zn2SbO6", "space_group": "C2/m", "property": "relaxed structure and formation energy", "method": {"name": "r²SCAN", "program": "dft", "known_error": "On oxides and halides in our tests, it missed measured formation enthalpies by 0.07 eV per atom and volumes by 1% on average. Its competing phases and elements may have used one too. Put on one zero, their energies agreed within 0.13 meV per atom in nine of ten, but about one magnetic run in fifty ended in another state."}, "notes": ["A learned potential took the relaxation's first steps, and DFT finished it. No distortion of lower symmetry was looked for, except any that an order of spins or orbitals brings, so the crystal may be unstable against one.", "The values with spin–orbit coupling rest on a further run, with no atom moved. All the others leave it out.", "The hull is built from a list of measured and predicted phases of these elements, in the same method. Most of those were relaxed by a learned potential and then loosely by DFT, which in a few left the potential's cell as it was.", "A label such as Li1 counts that element's sites, in the structure's order.", "The formation energy is relative to bcc Li, hcp Zn, rhombohedral Sb and O₂ molecules.", "Our list of phases has no other structure of this formula, so none was compared.", "The gap in r²SCAN is typically 20 to 30% too narrow, by our tests."], "values": {"formation_energy_eV_per_atom": -1.88, "energy_above_hull_meV_per_atom": 13, "cohesive_energy_eV_per_atom": 4.15, "band_gap_eV": 3.38, "gap_is_direct": false, "least_direct_gap_eV": 3.53, "density_g_per_cm3": 5.32, "volume_Å3_per_atom": 9.6, "magnetic_order": "none", "formation_energy_with_spin_orbit_eV_per_atom": -1.877, "band_gap_with_spin_orbit_eV": 3.38, "least_direct_gap_with_spin_orbit_eV": 3.53, "dimensions_of_bonding": 3, "is_polar": false, "nearest_neighbours_Å": {"Sb–O": 1.99, "Zn–O": 2.11, "Li–O": 2.13}, "neighbours": {"Li1": "6 O (4 at 2.13 and 2 at 2.29 Å) [LiO₆ octahedron, angles 84 to 96°]", "Li2": "6 O (2 at 2.14, 2 at 2.17 and 2 at 2.21 Å) [LiO₆ octahedron, angles 83 to 93°]", "Zn": "6 O (2 at 2.11, 2 at 2.12 and 2 at 2.14 Å) [ZnO₆ octahedron, angles 82 to 95°]", "Sb": "6 O (2 at 1.99 and 4 at 2.00 Å) [SbO₆ octahedron]", "O1": "1 Sb at 1.99 Å, 2 Zn at 2.11 Å and 3 Li (2 at 2.17 and 1 at 2.29 Å)", "O2": "1 Sb at 2.00 Å, 2 Zn at 2.12 and 2.14 Å and 3 Li (1 at 2.13, 1 at 2.14 and 1 at 2.21 Å)"}, "shortest_distances_of_other_pairs_Å": {"Li–Li": 2.97, "Li–Zn": 2.98, "Li–Sb": 2.98, "Zn–Zn": 3.01, "Zn–Sb": 3.01}, "lowest_mixture_of_other_formulas": [{"formula": "Li3SbO4", "space_group": "P2/c", "share_of_atoms": 0.667, "formation_energy_eV_per_atom": -2.022, "structure_is_from": "the Materials Project"}, {"formula": "ZnO", "space_group": "P6_3mc", "share_of_atoms": 0.333, "formation_energy_eV_per_atom": -1.636, "structure_is_from": "the Materials Project"}], "energy_above_that_mixture_meV_per_atom": 13}, "structure": {"cell": {"a": 5.246, "b": 9.035, "c": 5.181, "beta": 110.21}, "sites": [["Li", "2a", 0, 0, 0], ["Li", "4g", 0, 0.329, 0], ["Zn", "4h", 0, 0.1664, 0.5], ["Sb", "2d", 0, 0.5, 0.5], ["O", "4i", 0.263, 0, 0.7284], ["O", "8j", 0.235, 0.3425, 0.7356]], "relaxed_in": "r²SCAN", "before_relaxation": {"source": "a calculated one from the Materials Project", "space_group": "C2/m", "cell": {"a": 5.32, "b": 9.171, "c": 5.271, "beta": 110.29}, "sites": [["Li", "2a", 0, 0, 0], ["Li", "4g", 0, 0.3299, 0], ["Zn", "4h", 0, 0.1666, 0.5], ["Sb", "2d", 0, 0.5, 0.5], ["O", "4i", 0.2647, 0, 0.7285], ["O", "8j", 0.2356, 0.3431, 0.7356]]}}, "measured": ["The measured Debye temperature is about 515 K, from the low-temperature heat capacity, on a pressed powder (Zvereva et al., Physical Review B, 2015)."], "notes_on_the_results": {"notes": ["Through its 6 O, each Li shares edges with 6 Li, 4 Zn and 2 Sb, and corners with 4 Zn and 2 Sb. Through its 6 O, Zn shares edges with 6 Li, 3 Zn and 3 Sb, and corners with 6 Li. Through its 6 O, Sb shares edges with 6 Li and 6 Zn, and corners with 6 Li.", "The relaxed crystal is itself among the listed phases, one from the Materials Project, and the Materials Project or the COD lists a sample in its space group.", "No moments survive from a start with parallel spins.", "The band gap is indirect, from a point near k = (0.37, 0.01, −0.62) to Γ. The least direct gap lies at Γ. Here k is in the reciprocal axes of the conventional cell."]}, "run_times": {"relaxation_and_ground_state": ["r²SCAN single point, 3 runs (12 atoms): from 6 s (60 k-points) to 15 s (7×7×7 k-mesh) on 4 vCPUs (AMD EPYC), summing to 36 s.", "r²SCAN relaxation (12 atoms, 100 k-points, 5 steps): 11 s on 4 vCPUs (AMD EPYC).", "r²SCAN single point with band energies (12 atoms, 100 k-points, bands at 151 k-points): 9 s on 16 vCPUs (AMD EPYC).", "r²SCAN single point with band energies, 2 runs (12 atoms, 100 k-points): 8 s (bands at 17 k-points) and 9 s (bands at 27 k-points) on 4 vCPUs (AMD EPYC).", "r²SCAN+SOC single point with band energies (12 atoms, 60 k-points, bands at 12 k-points): 8 s on 16 vCPUs (AMD EPYC).", "Together these used 8.8 vCPU-minutes."]}}